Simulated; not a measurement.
{"formula": "C9H7IN2O", "space_group": "P-1", "property": "effective masses", "method": {"name": "r²SCAN+rVV10 without spin–orbit coupling or phonons, as the bare bands' conductivity masses, averaged over each edge's carriers at 300 K", "program": "The DFT code and BoltzTraP2 26.3.1"}, "notes": ["A carrier's mass is the harmonic mean over directions.", "The distance to the next band is the least at one k-point, among the states within 0.1 eV of the edge.", "Values are capped at 50 mₑ. A heavier mass is only rough, and the interpolation's noise can make it far too light.", "Coordinates of k are in the reciprocal axes of the conventional cell.", "The remaining notes are on the crystal's structure and ground state.", "In a crystal of molecules, the gap in r²SCAN+rVV10 was typically 35 to 45% narrower than by G₀W₀ in our tests."], "structure": {"cell": {"a": 4.622, "b": 9.067, "c": 11.513, "alpha": 106.98, "beta": 97.41, "gamma": 91.84}, "sites": [["C", "2i", 0.0195, 0.363, 0.2956], ["C", "2i", 0.0244, 0.2518, 0.0742], ["C", "2i", 0.0311, 0.1757, 0.8505], ["C", "2i", 0.0826, 0.6438, 0.8261], ["C", "2i", 0.1447, 0.8162, 0.2662], ["C", "2i", 0.2347, 0.1545, 0.1014], ["C", "2i", 0.2298, 0.2661, 0.3183], ["C", "2i", 0.2957, 0.5418, 0.8464], ["C", "2i", 0.3371, 0.1622, 0.2216], ["H", "2i", 0.0694, 0.5558, 0.6308], ["H", "2i", 0.0717, 0.9005, 0.3433], ["H", "2i", 0.1085, 0.7007, 0.2756], ["H", "2i", 0.2647, 0.6942, 0.0579], ["H", "2i", 0.3191, 0.0731, 0.0274], ["H", "2i", 0.3782, 0.8369, 0.2654], ["H", "2i", 0.5022, 0.0857, 0.238], ["O", "2i", 0.2594, 0.1111, 0.8519], ["N", "2i", 0.0842, 0.752, 0.0448], ["N", "2i", 0.4685, 0.4574, 0.8623], ["I", "2i", 0.392, 0.2722, 0.4984]], "relaxed_in": "r²SCAN+rVV10", "starting_structure": "a measured one from the Crystallography Open Database"}, "values": {"electron_mass_mₑ": 5.5, "electron_masses_by_direction_mₑ": {"along a": 1.9, "at 8° from the normal to the ac plane": "over 50", "at 9° from the normal to the ab plane": "over 50"}, "electron_density_of_states_mass_mₑ": 6.9, "effective_density_of_conduction_states_at_300_K_per_cm3": 4.6e+20, "conduction_bottom_at": "zone-boundary point k = (0, 0, 0.5)", "distance_to_the_next_conduction_band_eV": 0.1, "hole_mass_mₑ": 8.0, "hole_masses_by_direction_mₑ": {"at 12° from c": 3.9, "at 5° from a": 13, "at 5° from the normal to the ac plane": 25}, "hole_density_of_states_mass_mₑ": 7.5, "effective_density_of_valence_states_at_300_K_per_cm3": 5.2e+20, "valence_top_at": "zone-boundary point k = (0.5, 0, 0)", "distance_to_the_next_valence_band_eV": 0.0}, "ground_state": {"method": "r²SCAN+rVV10", "program": "dft", "energy_above_hull_meV_per_atom": 289, "magnetic_order": "none"}, "notes_on_the_results": {"notes": ["Electrons, whose edge lies at the zone-boundary point k = (0, 0, 0.5): 1.90 mₑ along a, 62 at 8° from the normal to the ac plane and 160 at 9° from the normal to the ab plane, with a harmonic mean of 5.46. Their density-of-states mass, with all bands and valleys, is 6.91 mₑ. At the edge's own wavevector, the next band lies 0.24 eV higher. Among the states within 0.1 eV of the edge, that vertical distance falls to about 0.10 eV."], "on_the_method": {"known_error": "We have no test on crystals of molecules or on bands as narrow as its electrons' and holes', whose masses depend strongly on the functional, and whose real carriers often hop as small polarons."}}, "run_times": {"this_property": ["r²SCAN+rVV10 single point with band energies, 6 runs (40 atoms, 24 k-points): from 6 s (bands at 28 k-points) to 81 s (bands at 320 k-points) on 16 vCPUs, summing to 3.4 min.", "BoltzTraP2, band interpolation and Boltzmann transport (40 atoms, 4 bands, 365 irreducible k-points): 6 s on 4 vCPUs (AMD EPYC).", "Together these used 54 vCPU-minutes."]}}